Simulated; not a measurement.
{"formula": "Ti5Ge4", "space_group": "Pnma", "property": "orbital make-up of the electronic states", "method": {"name": "r²SCAN, with Löwdin's projections of the states", "program": "our DFT code", "known_error": "In our tests on 61 crystals, our DFT code and VASP agreed within 0.05 eV on a centre and 1 point on a share nine times in ten, but another choice of orbitals often changes a share by 10 to 60% of itself, and typically moves a centre by 0.1 eV, or by 0.3 for an early metal's d and 0.7 for a metal's p."}, "notes": ["Our DFT code projects the states on free atoms' orbitals, made orthogonal by Löwdin's method, and our own script averages over energy, so counts and shares are approximate.", "A shell's centre is the mean energy of the middle 80% of its filled states, over all its element's atoms, and its marks are the means around their 10% and 90% points. Its count includes its share of the bonds, so a formally empty shell has one too.", "Energies are from the Fermi level, and states are counted down to −17 eV. A shell may have gaps between its marks, so its centre is a mean and needn't be a level. Weight in a distant band can pull a mark far out, and the centre too.", "Densities of states are of both spins, and are converged to about 5%, except beside narrow peaks and in dips. Those at the Fermi level are averaged over about 0.1 eV, so beside a steep edge they take in its tail.", "The rest of the states lies in shells that aren't named, such as most elements' outer s, or in no orbital, as between the atoms. Most metals' empty p shells aren't projected on, so their neighbours' counts and shares take in part of that weight."], "structure": {"cell": {"a": 6.651, "b": 12.793, "c": 6.757}, "sites": [["Ti", "4c", 0.1746, 0.25, 0.0033], ["Ti", "8d", 0.0142, 0.094, 0.6783], ["Ti", "8d", 0.1484, 0.6256, 0.8338], ["Ge", "4c", 0.0476, 0.25, 0.3887], ["Ge", "4c", 0.3182, 0.25, 0.6511], ["Ge", "8d", 0.1936, 0.0396, 0.037]], "relaxed_in": "r²SCAN", "starting_structure": "a calculated one from the Materials Project"}, "values": {"filled_shells": {"Ti 3d": {"electrons_per_atom": 3.0, "centre_eV": -1.75, "lower_mark_eV": -5.2, "upper_mark_eV": -0.3}, "Ge 4s": {"electrons_per_atom": 1.4, "centre_eV": -9.2, "lower_mark_eV": -11.0, "upper_mark_eV": -6.1}, "Ge 4p": {"electrons_per_atom": 3.1, "centre_eV": -3.22, "lower_mark_eV": -6.1, "upper_mark_eV": -1.5}}, "states_at_the_fermi_level_per_eV_per_atom": 0.52, "mean_states_per_eV_per_atom_in_ranges_from_the_fermi_level": {"−1.5 to 0 eV": 0.63, "−0.3 to 0 eV": 0.48, "0 to 0.3 eV": 0.6, "0 to 1.5 eV": 0.79}, "shares_at_the_fermi_level_percent": {"Ti 3d": 89, "Ge 4p": 6, "Ge 4s": 1, "the rest": 4}, "states_at_the_fermi_level_per_eV_per_atom_of_its_element": {"Ti 3d": 0.83, "Ge 4s": 0.006, "Ge 4p": 0.073}}, "ground_state": {"method": "r²SCAN", "program": "our DFT code", "energy_above_hull_meV_per_atom": 0, "magnetic_order": "none"}, "notes_on_the_results": {"notes": ["Within 1.5 eV of the Fermi level the density of states, per eV and atom and averaged over about 0.1 eV, is highest (1.44) at the upper end of that range. Within 1.5 eV of the Fermi level it is lowest (0.25) at −1.35 eV."]}, "run_times": {"this_property": ["Our DFT code, r²SCAN single point with density of states (36 atoms, 108 k-points, 600-point k-mesh for the density of states): 4.2 min on 16 vCPUs (AMD EPYC)."]}}